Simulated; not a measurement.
{"formula": "YAcO2Se", "space_group": "P4mm", "property": "refractive index and optical absorption", "method": {"name": "r²SCAN by independent particles, moved to HSE06's gap, without excitons, local fields, phonons or spin–orbit coupling", "program": "dft", "known_error": "In our tests on 54 crystals with direct gaps over 1.2 eV, it missed the refractive index measured below the gap by 3% on average, while Abbe numbers were about a quarter too high, and absorption near the edge was often only half the measured."}, "notes": ["The remaining notes are on the crystal's structure and ground state.", "The gap in r²SCAN is typically 20 to 30% too narrow, by our tests.", "With spin–orbit coupling a gap in r²SCAN is usually too narrow, so it needn't be nearer the real one than the gap without."], "caution": "Some of these results are doubtful; see the notes after them.", "values": {"refractive_index_at_long_wavelengths": 2.1, "electronic_permittivity": 4.42, "refractive_index_at_589_nm": 2.17, "refractive_index_at_589_nm_by_polarisation": {"across c": 2.17, "along c": 2.18}, "birefringence_at_long_wavelengths": 0.007, "birefringence_at_589_nm": 0.009, "abbe_number": 23, "onset_of_direct_absorption_at_1_per_μm_eV": 4.19, "onset_above_band_gap_eV": 0.16, "onset_of_direct_absorption_at_10_per_μm_eV": 4.68, "direct_absorption_at_589_nm_per_μm": 0, "efficiency_of_an_ideal_solar_cell_0.5_μm_thick_by_direct_absorption_percent": 0.0}, "structure": {"cell": {"a": 4.192, "c": 6.45}, "sites": [["Y", "1a", 0, 0, 0], ["Ac", "1b", 0.5, 0.5, 0.3406], ["O", "2c", 0.5, 0, 0.1194], ["Se", "1a", 0, 0, 0.5661]], "relaxed_in": "r²SCAN", "starting_structure": "a calculated one from the Alexandria database"}, "ground_state": {"method": "r²SCAN", "program": "dft", "energy_above_hull_meV_per_atom": 18, "magnetic_order": "none"}, "notes_on_the_results": {"notes": ["Every transition is moved up by 0.46 eV, which makes the least direct gap 4.16 eV, as in HSE06. The band gap in HSE06 is 4.03 eV, and without phonons nothing is absorbed between the two.", "The transition across r²SCAN's least direct gap, at Γ, is allowed: its Kane energy 2|p|²/m is 5.65 eV, as a mean over polarisations (8.5 across c and 0.00 along c). That is summed over the 2 transitions within about 0.03 eV of the lowest.", "Some polarisation reaches 1 per μm at 4.17 eV, and at 4.84 eV all of them do, a spread of 0.67 eV. By axis, it is first reached at 4.17 eV across c and 4.84 eV along c.", "Up to 11 eV, the mean ε₂, smoothed by 0.1 eV, has peaks of 7.6 at 6.5 eV and 7.3 at 6.9 eV.", "Spin–orbit coupling, which is left out, narrows the least direct gap by 0.23 eV, and may move the onsets by as much.", "The onsets share the error of HSE06's gap. In our tests on crystals other than halides to which it gave 4 to 6 eV, HSE06 missed 14 measured band gaps by 0.4 eV on average, nearly always too narrow, and 28 edges of absorption by as much, either way."]}, "run_times": {"this_property": ["HSE06 single point with band energies (5 atoms, 75 k-points, bands at 3 k-points): 11 s on 16 vCPUs (AMD EPYC).", "r²SCAN single point with independent-particle optics, 2 runs (5 atoms, 150 k-points): 10 s (1 k-point for the optics, 29 empty bands) and 93 s (39 empty bands, k·p interpolation between the k-points) on 4 vCPUs (AMD EPYC).", "Together these used 9.8 vCPU-minutes."]}}